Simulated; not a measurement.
{"material": "amorphous SiO₂/largely crystalline HfO₂ with an oxide layer of 75% Ge and 25% Ce", "family": "dipole layers between amorphous silica and largely crystalline hafnia", "design": {"dopant": "Ge", "codopant": "Ce", "share": 25}, "added_cations_1e14_per_cm2": {"Ce": 1.81, "Ge": 5.44}, "method": "Learned potentials made this structure. NEP89 quenched the two films, and PET-MAD relaxed them, and then, with every mass set to 25 u, melted the middle of the stack at 5000 K, held it at 3200 K for 4.5 ps, cooled it to 1400 K in 9 ps and then to 100 K, and relaxed it. r²SCAN at 500 eV (PAW, Γ point, dipole correction) then relaxed it for up to 12 steps, towards 0.12 eV/Å. Atoms tagged 0 stayed where the potentials put them, and those tagged 2 moved as one body. The undoped stacks' and crystalline oxides' values were calculated beforehand in the DFT code, with the same PAW files. A threshold shift is the vacuum step of a blank, which is the same stack with a layer of HfO₂, less this stack's.", "check_against_measurements": "This method missed its check: for six elements, differences between mean shifts were 0.32 V off, where 0.25 was allowed and predicting no change gives 0.44. That supports a large change's direction, and not its size. The other quantities are unchecked. No measured shift was compared for Ce. No measured shift was compared for Ge.", "limits": "There is no silicon channel, gate metal or fixed charge, and the layer was put at the interface by hand. The potentials have no explicit long-range electrostatics. PET-MAD's energies favour large dipoles more than r²SCAN's do, so it probably exaggerates differences between layers. The slab's free faces can set its gap. The melt's height is fixed by an assumed volume for each oxide, which the added thickness mostly repeats.", "note": "This is one small glass. Its step scatters from glass to glass by 0.6 to 1.2 V, depending on the layer, so only the mean of many is a prediction. A state's shares are as the DFT code divides it among the atoms, and another division would give other shares.", "zero_of_the_shifts": "The blank only adds HfO₂ to HfO₂, which should shift nothing, yet its vacuum step lies 0.26 ± 0.05 V from that of the stack with no layer, for an unknown cause. So the zero of these shifts is unsure by about that much, and those from the blank were mostly more negative than the measured ones.", "threshold_shift_of_all_cells_V": {"mean": -0.281, "standard_error": 0.07, "cells": 121, "mean_from_the_stack_with_no_layer": -0.006}, "r2SCAN": {"vacuum_step_hafnia_less_silica_eV": -0.315, "slab_gap_eV": 0.953, "highest_filled_state_shares": {"O": 0.95, "Si": 0.0, "Hf": 0.05, "Ge": 0.0, "Ce": 0.0}, "lowest_empty_state_shares": {"O": 0.03, "Si": 0.0, "Hf": 0.0, "Ge": 0.0, "Ce": 0.97}, "threshold_shift_V": -1.036, "largest_force_left_eV_per_angstrom": 0.114, "dopants": {"Ce": {"effective_coordination_number": 3.53, "oxygen_bond_angstrom": 2.105, "share_of_its_oxygens_on_Si": 0.14, "share_of_its_oxygens_on_Hf": 0.86}, "Ge": {"effective_coordination_number": 3.96, "oxygen_bond_angstrom": 1.751, "share_of_its_oxygens_on_Si": 0.3, "share_of_its_oxygens_on_Hf": 0.55}}, "Si_O_Si_bridges": 42, "oxygens_on_one_Si": 13, "O_O_bonds": 0}, "structure_from_the_learned_potentials": {"cell_angstrom": [10.5, 10.5, 29.0], "elements": "O O O O Si O O Si O Si O Si O O O O O Si Si O O Si Si Si O Si O O O Si O O O Si Si O O O Si O Si O O Si O Si O O Si O O O O O Si O O O O O O Si O Si Si O O O Si O O Si O O Hf O O O O O Hf O Hf Hf O O O Hf Hf O Hf Hf O O Hf Hf O O O O O O O O O Hf O O Hf Hf O O O O O O O Hf O O O Hf Hf Hf O Hf Hf O O O Hf O O O Hf O O O Hf O Hf O Hf O O Ge O O O O O Ge O Ge O O Ge O O O O Ce Ce Ge O Ge O O", "tags": "111010101100111010101010011111110101000001110000000000011001110011110001112212122212112122222111111122121221212212112121112111222212211221112122111111111111111111111111", "positions_angstrom": [[2.892, 5.445, 11.459], [8.905, 6.077, 9.338], [2.705, 1.807, 14.118], [5.884, 2.443, 5.506], [6.754, 5.093, 12.254], [0.564, 1.267, 5.421], [9.956, 3.978, 10.02], [8.22, 1.629, 8.306], [7.412, 6.525, 11.967], [4.207, 5.155, 10.479], [4.979, 0.571, 7.271], [3.121, 4.092, 7.688], [6.105, 8.853, 11.675], [0.668, 9.213, 9.898], [0.246, 5.664, 11.626], [8.508, 2.124, 5.266], [1.538, 3.244, 11.906], [9.2, 8.319, 5.883], [1.452, 8.053, 9.029], [8.0, 7.351, 5.277], [5.574, 0.993, 9.837], [5.835, 0.018, 8.524], [7.459, 8.023, 11.412], [1.862, 1.843, 8.783], [3.276, 1.653, 5.637], [4.408, 7.728, 9.064], [8.358, 1.998, 9.865], [3.293, 4.939, 9.05], [1.876, 5.226, 13.722], [1.546, 4.874, 12.205], [8.612, 8.635, 12.387], [0.877, 6.555, 9.319], [7.012, 6.582, 7.554], [10.264, 5.589, 10.048], [3.934, 6.487, 6.175], [2.971, 8.249, 9.641], [9.583, 1.3, 7.502], [5.411, 6.386, 5.481], [4.66, 1.943, 6.455], [0.157, 7.94, 5.234], [6.974, 6.236, 5.953], [1.997, 0.294, 11.749], [3.163, 1.9, 9.686], [1.77, 7.836, 16.201], [1.915, 0.639, 7.691], [9.534, 1.0, 5.899], [1.792, 3.168, 7.82], [2.84, 7.321, 5.316], [8.152, 7.243, 8.514], [7.395, 0.229, 8.118], [2.162, 9.77, 5.43], [4.149, 7.168, 7.617], [7.429, 4.682, 5.634], [3.195, 5.057, 6.4], [1.643, 8.293, 5.813], [7.409, 4.16, 11.083], [4.979, 6.57, 10.036], [9.048, 9.944, 5.632], [7.467, 2.858, 7.548], [9.071, 2.829, 12.408], [4.974, 3.682, 10.305], [8.746, 3.23, 10.875], [4.41, 3.12, 7.545], [1.981, 0.748, 6.046], [4.588, 2.152, 10.375], [0.685, 1.399, 9.786], [5.352, 9.042, 8.92], [7.436, 0.736, 13.169], [7.337, 3.072, 5.94], [9.196, 7.953, 7.486], [1.437, 8.235, 7.41], [0.651, 0.098, 10.754], [5.117, 5.245, 12.18], [2.327, 4.836, 17.817], [2.245, 0.481, 23.338], [0.493, 6.879, 23.763], [5.502, 6.417, 14.679], [2.249, 9.728, 21.754], [9.594, 9.197, 17.157], [5.746, 9.735, 21.751], [9.244, 0.482, 23.336], [5.746, 7.208, 21.952], [9.175, 9.076, 19.324], [5.745, 0.485, 23.335], [9.603, 0.058, 14.527], [3.099, 2.44, 16.708], [5.745, 1.958, 21.945], [9.28, 2.296, 19.58], [7.496, 8.322, 22.234], [7.496, 4.439, 23.708], [5.745, 5.734, 23.339], [0.497, 3.067, 22.236], [3.997, 4.438, 23.711], [0.468, 3.022, 20.176], [3.712, 6.116, 13.756], [2.576, 4.945, 19.731], [3.092, 7.227, 15.49], [0.464, 8.636, 20.096], [0.403, 6.95, 16.054], [3.931, 3.389, 20.085], [0.496, 4.437, 23.708], [9.246, 7.203, 21.942], [7.566, 8.196, 15.562], [7.499, 6.882, 23.761], [7.452, 8.429, 20.088], [7.496, 3.071, 22.234], [2.246, 7.2, 21.948], [9.099, 0.499, 19.019], [3.994, 8.32, 22.238], [9.305, 5.462, 19.729], [7.496, 9.689, 23.709], [0.494, 9.687, 23.705], [7.527, 3.091, 20.112], [2.246, 1.95, 21.947], [5.964, 6.435, 17.245], [4.064, 8.347, 20.096], [3.993, 6.88, 23.766], [8.986, 7.228, 16.49], [9.247, 1.953, 21.947], [7.72, 8.169, 9.789], [8.843, 2.608, 15.674], [2.346, 9.12, 19.524], [3.995, 3.071, 22.236], [4.372, 1.388, 15.139], [3.495, 7.874, 12.842], [5.764, 4.218, 19.538], [2.245, 5.731, 23.34], [5.745, 4.486, 21.753], [3.995, 1.63, 23.762], [3.997, 9.688, 23.712], [6.028, 4.826, 15.93], [7.494, 1.632, 23.76], [9.243, 9.731, 21.751], [0.69, 5.806, 19.912], [5.805, 7.397, 19.247], [9.246, 4.48, 21.75], [0.495, 1.628, 23.766], [2.117, 8.248, 17.756], [7.817, 2.529, 13.995], [3.744, 0.062, 16.535], [9.245, 5.733, 23.334], [2.378, 0.503, 18.981], [0.496, 8.316, 22.234], [2.248, 4.479, 21.755], [0.727, 1.021, 16.778], [2.479, 1.895, 12.427], [4.402, 5.845, 19.541], [5.984, 2.555, 15.059], [0.737, 3.924, 15.82], [5.696, 8.869, 17.903], [9.909, 0.291, 11.71], [2.414, 0.905, 17.312], [3.88, 4.533, 15.376], [9.599, 3.961, 16.436], [7.098, 4.441, 13.718], [5.87, 3.814, 17.618], [2.435, 4.06, 16.305], [9.098, 7.073, 18.485], [7.144, 5.762, 19.709], [4.228, 1.755, 11.948], [9.398, 3.931, 18.229], [4.29, 9.596, 12.246], [5.471, 8.277, 15.97], [10.487, 10.152, 15.963], [8.421, 5.267, 16.097], [8.836, 10.246, 12.969], [1.375, 9.237, 15.422], [4.891, 10.207, 14.205]]}, "structure_after_r2SCAN": {"cell_angstrom": [10.5, 10.5, 29.0], "elements": "O O O O Si O O Si O Si O Si O O O O O Si Si O O Si Si Si O Si O O O Si O O O Si Si O O O Si O Si O O Si O Si O O Si O O O O O Si O O O O O O Si O Si Si O O O Si O O Si O O Hf O O O O O Hf O Hf Hf O O O Hf Hf O Hf Hf O O Hf Hf O O O O O O O O O Hf O O Hf Hf O O O O O O O Hf O O O Hf Hf Hf O Hf Hf O O O Hf O O O Hf O O O Hf O Hf O Hf O O Ge O O O O O Ge O Ge O O Ge O O O O Ce Ce Ge O Ge O O", "tags": "111010101100111010101010011111110101000001110000000000011001110011110001112212122212112122222111111122121221212212112121112111222212211221112122111111111111111111111111", "positions_angstrom": [[2.966, 5.409, 11.444], [8.932, 6.086, 9.329], [2.714, 1.755, 14.082], [5.884, 2.443, 5.506], [6.845, 5.049, 12.176], [0.564, 1.267, 5.421], [10.011, 3.971, 9.934], [8.22, 1.629, 8.306], [7.504, 6.479, 11.909], [4.275, 5.13, 10.44], [4.979, 0.571, 7.271], [3.121, 4.092, 7.688], [6.204, 8.814, 11.725], [0.683, 9.206, 9.866], [0.288, 5.641, 11.586], [8.508, 2.124, 5.266], [1.573, 3.246, 11.873], [9.2, 8.319, 5.883], [1.47, 8.047, 9.02], [8.0, 7.351, 5.277], [5.567, 0.954, 9.858], [5.835, 0.018, 8.524], [7.538, 7.988, 11.402], [1.862, 1.843, 8.783], [3.276, 1.653, 5.637], [4.42, 7.723, 9.058], [8.392, 1.97, 9.854], [3.308, 4.933, 9.046], [1.947, 5.261, 13.677], [1.592, 4.87, 12.178], [8.757, 8.551, 12.322], [0.91, 6.544, 9.292], [7.012, 6.582, 7.554], [10.297, 5.583, 10.013], [3.934, 6.487, 6.175], [2.987, 8.244, 9.632], [9.583, 1.3, 7.502], [5.411, 6.386, 5.481], [4.66, 1.943, 6.455], [0.157, 7.94, 5.234], [6.974, 6.236, 5.953], [2.012, 0.287, 11.702], [3.174, 1.876, 9.67], [1.975, 7.839, 15.947], [1.915, 0.639, 7.691], [9.534, 1.0, 5.899], [1.792, 3.168, 7.82], [2.84, 7.321, 5.316], [8.152, 7.243, 8.514], [7.395, 0.229, 8.118], [2.162, 9.77, 5.43], [4.149, 7.168, 7.617], [7.429, 4.682, 5.634], [3.195, 5.057, 6.4], [1.643, 8.293, 5.813], [7.484, 4.13, 10.995], [5.018, 6.561, 9.996], [9.048, 9.944, 5.632], [7.467, 2.858, 7.548], [9.172, 2.817, 12.334], [5.026, 3.653, 10.213], [8.827, 3.216, 10.814], [4.41, 3.12, 7.545], [1.981, 0.748, 6.046], [4.596, 2.146, 10.357], [0.682, 1.408, 9.774], [5.36, 9.04, 8.925], [7.519, 0.638, 13.109], [7.337, 3.072, 5.94], [9.196, 7.953, 7.486], [1.437, 8.235, 7.41], [0.668, 0.089, 10.717], [5.21, 5.192, 12.06], [2.487, 4.94, 17.526], [2.45, 0.241, 23.042], [0.698, 6.639, 23.467], [5.644, 6.384, 14.44], [2.454, 9.488, 21.458], [9.84, 9.088, 16.945], [5.951, 9.495, 21.455], [9.449, 0.242, 23.04], [5.951, 6.968, 21.656], [9.384, 8.926, 19.1], [5.95, 0.245, 23.039], [9.762, 0.067, 14.42], [3.229, 2.46, 16.616], [5.95, 1.718, 21.649], [9.481, 2.13, 19.306], [7.702, 8.082, 21.938], [7.701, 4.199, 23.412], [5.95, 5.494, 23.043], [0.702, 2.827, 21.94], [4.202, 4.198, 23.415], [0.704, 2.76, 19.878], [3.824, 6.105, 13.591], [2.792, 4.769, 19.462], [3.318, 7.249, 15.27], [0.682, 8.447, 19.817], [0.651, 6.904, 15.769], [4.118, 3.19, 19.766], [0.7, 4.197, 23.412], [9.451, 6.963, 21.646], [7.812, 8.114, 15.309], [7.704, 6.642, 23.465], [7.665, 8.218, 19.817], [7.701, 2.831, 21.938], [2.45, 6.96, 21.652], [9.262, 0.336, 18.776], [4.199, 8.079, 21.942], [9.496, 5.374, 19.506], [7.701, 9.449, 23.413], [0.699, 9.447, 23.409], [7.698, 2.877, 19.825], [2.451, 1.71, 21.651], [6.104, 6.349, 16.998], [4.246, 8.153, 19.804], [4.198, 6.64, 23.47], [9.244, 7.15, 16.228], [9.452, 1.713, 21.651], [7.73, 8.176, 9.773], [8.954, 2.512, 15.566], [2.552, 9.017, 19.295], [4.2, 2.831, 21.94], [4.45, 1.416, 15.035], [3.604, 7.868, 12.646], [5.971, 4.013, 19.271], [2.45, 5.491, 23.044], [5.95, 4.246, 21.457], [4.2, 1.39, 23.466], [4.202, 9.448, 23.416], [6.163, 4.762, 15.687], [7.699, 1.392, 23.464], [9.448, 9.491, 21.455], [0.89, 5.602, 19.7], [5.997, 7.224, 18.99], [9.451, 4.24, 21.454], [0.7, 1.388, 23.47], [2.307, 8.264, 17.484], [7.928, 2.432, 13.901], [3.949, 0.091, 16.452], [9.45, 5.493, 23.038], [2.579, 0.436, 18.883], [0.701, 8.076, 21.938], [2.453, 4.239, 21.459], [0.917, 0.954, 16.686], [2.475, 1.878, 12.404], [4.61, 5.65, 19.302], [6.109, 2.479, 14.877], [0.874, 3.77, 15.619], [5.942, 8.767, 17.68], [9.909, 0.27, 11.637], [2.604, 0.904, 17.241], [4.015, 4.443, 15.119], [9.754, 3.878, 16.256], [7.189, 4.37, 13.62], [6.057, 3.702, 17.332], [2.555, 4.047, 16.081], [9.322, 6.942, 18.221], [7.324, 5.583, 19.422], [4.232, 1.797, 11.932], [9.593, 3.842, 18.033], [4.361, 9.619, 12.144], [5.711, 8.242, 15.752], [10.708, 10.115, 15.806], [8.637, 5.204, 15.874], [8.928, 10.157, 12.932], [1.572, 9.234, 15.153], [4.928, 10.231, 14.065]]}, "run_times": ["melt and quench of 2 cells with the learned potential PET-MAD, 64 runs (168 atoms): 2,099 to 6,248 s each on 4 vCPUs (AMD EPYC, Intel Xeon).", "r²SCAN relaxation, 127 runs (168 atoms): 336 to 10,335 s each on 16 vCPUs (AMD EPYC, Intel Xeon).", "HSE06 single point, 4 runs (168 atoms): 605 to 1,280 s each on 16 vCPUs (AMD EPYC, Intel Xeon)."]}